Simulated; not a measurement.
{"formula": "Pt3CrO8", "space_group": "P6_3mc", "property": "orbital make-up of the electronic states", "method": {"name": "r²SCAN, with Löwdin's projections of the states", "program": "our DFT code", "known_error": "In our tests on 61 crystals, our DFT code and VASP agreed within 0.05 eV on a centre and 1 point on a share nine times in ten, but another choice of orbitals often changes a share by 10 to 60% of itself, and typically moves a centre by 0.1 eV, or by 0.3 for an early metal's d and 0.7 for a metal's p."}, "notes": ["Our DFT code projects the states on free atoms' orbitals, made orthogonal by Löwdin's method, and our own script averages over energy, so counts and shares are approximate.", "A shell's centre is the mean energy of the middle 80% of its filled states, over all its element's atoms, and its marks are the means around their 10% and 90% points. Its count includes its share of the bonds, so a formally empty shell has one too.", "What a shell has below the lowest energy that is counted, as in the 2s bands of N, O and F, is left out, so its count can be short.", "Energies are from the Fermi level, and states are counted down to −12 eV. A shell may have gaps between its marks, so its centre is a mean and needn't be a level. Weight in a distant band can pull a mark far out, and the centre too.", "Densities of states are of both spins, and are converged to about 5%, except beside narrow peaks and in dips. Those at the Fermi level are averaged over about 0.1 eV, so beside a steep edge they take in its tail.", "The rest of the states lies in shells that aren't named, such as most elements' outer s, or in no orbital, as between the atoms. Most metals' empty p shells aren't projected on, so their neighbours' counts and shares take in part of that weight.", "These states are calculated without spin–orbit coupling, which would split Pt 5d.", "The remaining notes are on the crystal's structure and ground state.", "Without a U, r²SCAN can turn an insulating oxide or halide with moments into a metal.", "r²SCAN can give a metal moments that are too large, or that the real one lacks, and can choose the wrong order."], "caution": "The crystal's structure or ground state is in some doubt; see the notes after the results.", "values": {"filled_shells": {"Pt 5d": {"electrons_per_atom": 7.6, "centre_eV": -4.28, "lower_mark_eV": -7.6, "upper_mark_eV": -1.1}, "Cr 3d": {"electrons_per_atom": 4.0, "centre_eV": -2.88, "lower_mark_eV": -6.6, "upper_mark_eV": -0.6}, "O 2p": {"electrons_per_atom": 4.8, "centre_eV": -4.41, "lower_mark_eV": -7.4, "upper_mark_eV": -1.3}}, "states_at_the_fermi_level_per_eV_per_atom": 0.14, "mean_states_per_eV_per_atom_in_ranges_from_the_fermi_level": {"−1.5 to 0 eV": 0.56, "−0.3 to 0 eV": 0.14, "0 to 0.3 eV": 0.26, "0 to 1.5 eV": 0.056}, "shares_at_the_fermi_level_percent": {"O 2p": 48, "Cr 3d": 25, "Pt 5d": 23, "the rest": 4}, "states_at_the_fermi_level_per_eV_per_atom_of_its_element": {"Pt 5d": 0.13, "Cr 3d": 0.42, "O 2p": 0.1}}, "structure": {"cell": {"a": 6.091, "c": 8.601}, "sites": [["Pt", "6c", 0.1678, 0.8322, 0], ["Cr", "2b", "1/3", "2/3", 0.2881], ["O", "2a", 0, 0, 0.1124], ["O", "2b", "1/3", "2/3", 0.8863], ["O", "6c", 0.1683, 0.8317, 0.3861], ["O", "6c", 0.4754, 0.5246, 0.1339]], "relaxed_in": "r²SCAN", "starting_structure": "a calculated one from the Alexandria database"}, "ground_state": {"method": "r²SCAN", "program": "our DFT code", "energy_above_hull_meV_per_atom": 106, "magnetic_order": "ferromagnetic", "kind_of_order_is_decided_in_this_method": false}, "notes_on_the_results": {"notes": ["Within 1.5 eV of the Fermi level the density of states, per eV and atom and averaged over about 0.1 eV, is highest (0.95) at −1.10 eV. It stays above half of that from −2.48 to −0.78 eV, which reaches beyond those 1.5 eV. Unaveraged, it is under 0.002, as in a gap or a very light band, from about +0.33 to +1.57 eV.", "The remaining notes are on the crystal's structure and ground state.", "The magnetic order is undecided, since the lowest states are too close to rank with confidence.", "The Cr ions lie on a symmetry axis and, by a rough count from the net moment, may have their d level partly filled, and no run started from a Jahn–Teller distortion that alternates from ion to ion. So r²SCAN could have missed a gap that needs such a distortion, or an order of the orbitals or charges."]}, "run_times": {"this_property": ["Our DFT code, r²SCAN single point with density of states (24 atoms, 196 k-points, 1,352-point k-mesh for the density of states, spin-polarised): 4.8 min on 16 vCPUs (Intel Xeon)."]}}